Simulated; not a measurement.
{"formula": "PbTiO3", "space_group": "Cc", "property": "relaxed structure and formation energy", "method": {"name": "r²SCAN", "program": "dft", "known_error": "On oxides and halides in our tests, it missed measured formation enthalpies by 0.07 eV per atom and volumes by 1% on average. Its competing phases and elements may have used any of our builds. Put on one zero, their energies agreed within 0.13 meV per atom in nine of ten, but about one magnetic run in fifty ended in another state."}, "notes": ["The values with spin–orbit coupling rest on a further run, with no atom moved. All the others leave it out. In our tests on four compounds of Pb, formation energies lay 0.12 eV per atom below measured enthalpies on average without the coupling, and 0.03 below with it.", "The hull is built from a list of measured and predicted phases of these elements, in the same method. Most of those were relaxed by a learned potential and then loosely by DFT, which in a few left the potential's cell as it was.", "In our tests the cohesive energies of 22 transition metals missed by 0.4 eV per atom on average, and a compound carries its elements' errors in proportion.", "Without spin–orbit coupling, which lowers free atoms of Tl, Pb, Bi and Po, the cohesive energy is too high.", "A label such as Pb1 counts that element's sites, in the structure's order.", "The formation energy is relative to fcc Pb, ω-Ti (lower in r²SCAN than its usual form) and O₂ molecules.", "The gap in r²SCAN is typically 20 to 30% too narrow, by our tests.", "With spin–orbit coupling a gap in r²SCAN is usually too narrow, so it needn't be nearer the real one than the gap without."], "structure": {"cell": {"a": 9.606, "b": 10.926, "c": 7.23, "beta": 128.17}, "sites": [["Pb", "4a", 0, 0.0277, 0], ["Pb", "4a", 0.2241, 0.2384, 0.4698], ["Ti", "4a", 0.1277, 0.4715, 0.9655], ["Ti", "4a", 0.4093, 0.2372, 0.0218], ["O", "4a", 0.0269, 0.3764, 0.4415], ["O", "4a", 0.1918, 0.4467, 0.2792], ["O", "4a", 0.1911, 0.1938, 0.776], ["O", "4a", 0.357, 0.3878, 0.1123], ["O", "4a", 0.4306, 0.3526, 0.8063], ["O", "4a", 0.457, 0.1341, 0.2714]], "relaxed_in": "r²SCAN", "before_relaxation": {"source": "a calculated one from the Alexandria database", "space_group": "Cc", "cell": {"a": 9.874, "b": 10.912, "c": 7.271, "beta": 126.85}, "sites": [["Pb", "4a", 0, 0.028, 0], ["Pb", "4a", 0.2279, 0.2371, 0.473], ["Ti", "4a", 0.1403, 0.4686, 0.9755], ["Ti", "4a", 0.414, 0.2327, 0.0211], ["O", "4a", 0.0457, 0.3783, 0.4638], ["O", "4a", 0.2028, 0.4439, 0.2892], ["O", "4a", 0.2099, 0.1811, 0.7921], ["O", "4a", 0.3625, 0.3856, 0.1136], ["O", "4a", 0.4408, 0.3473, 0.8137], ["O", "4a", 0.4746, 0.1364, 0.2874]]}}, "values": {"formation_energy_eV_per_atom": -2.459, "energy_above_hull_meV_per_atom": 85, "cohesive_energy_eV_per_atom": 5.66, "band_gap_eV": 2.98, "gap_is_direct": false, "least_direct_gap_eV": 3.05, "density_g_per_cm3": 6.75, "volume_Å3_per_atom": 14.91, "magnetic_order": "none", "formation_energy_with_spin_orbit_eV_per_atom": -2.405, "band_gap_with_spin_orbit_eV": 2.86, "least_direct_gap_with_spin_orbit_eV": 2.91, "dimensions_of_bonding": 3, "is_polar": true, "nearest_neighbours_Å": {"Ti–O": 1.77, "Pb–O": 2.22}, "neighbours": {"Pb1": "6 O (4 at 2.22 to 2.50 and 2 at 2.95 to 2.98 Å)", "Pb2": "5 O at 2.33 to 2.58 Å [1 more O at 3.07 Å]", "Ti1": "5 O at 1.77 to 2.01 Å [TiO₅ square pyramid]", "Ti2": "6 O at 1.78 to 2.26 Å [TiO₆ octahedron, uneven bonds, angles 78 to 103°]", "O1": "2 Ti at 1.88 and 1.99 Å (151° apart) and 1 Pb at 2.33 Å", "O2 and O4": "2 Ti at 1.95 to 2.01 Å (130 to 135° apart) and 2 Pb at 2.36 to 2.58 Å", "O3": "2 Ti at 1.78 and 2.26 Å and 2 Pb at 2.47 and 2.95 Å", "O5": "1 Ti at 2.11 Å and 4 Pb (3 at 2.22 to 2.49 and 1 at 2.98 Å)", "O6": "2 Ti at 1.77 and 1.93 Å (134° apart)"}, "shortest_distances_of_other_pairs_Å": {"Pb–Ti": 3.21, "Ti–Ti": 3.4, "Pb–Pb": 3.53}, "lowest_mixture_of_other_formulas": [{"formula": "PbTi3O7", "space_group": "P2_1/m", "share_of_atoms": 0.733, "formation_energy_eV_per_atom": -2.979, "structure_is_from": "the Materials Project"}, {"formula": "PbO", "space_group": "P4/nmm", "share_of_atoms": 0.267, "formation_energy_eV_per_atom": -1.248, "structure_is_from": "the Materials Project"}], "energy_above_that_mixture_meV_per_atom": 58}, "measured": ["Measured on PbTiO3 (P4mm): density 7.96 g/cm³.", "Measured on PbTiO3 (P4mm): density 7.9 g/cm³ (single crystal).", "Measured on PbTiO3 (tetragonal, P4mm): density 7.999 g/cm³ (single crystal).", "Measured on PbTiO3 (tetragonal, P4mm): formation enthalpy -1145.2 kJ/mol (298 K).", "Measured on PbTiO3 (P4mm): formation enthalpy -1194 kJ/mol (298 K, Kubaschewski's thermochemical tables).", "Measured on PbTiO3 (macedonite, P4mm): formation enthalpy -1198.7 kJ/mol (298.15 K).", "Measured on TiPbO3 (P4mm): volume 12.68 Å³/atom (298 K, diffraction).", "Measured on TiPbO3 (P4mm): volume 12.62 Å³/atom (298 K, diffraction).", "Measured on TiPbO3 (P4mm): volume 12.63 Å³/atom (diffraction)."], "notes_on_the_results": {"notes": ["DFT reaches this structure both by itself and after a learned potential has taken the relaxation's first steps. No distortion of lower symmetry was looked for, except any that an order of spins or orbitals brings, so the crystal may be unstable against one.", "Through its 6 O, Pb1 shares a face with 1 Ti, edges with 4 Pb and 2 Ti, and corners with 2 Pb (Pb–O–Pb 80 to 148°) and 3 Ti. Through its 5 O, Pb2 shares a face with 1 Ti, edges with 2 Pb and 2 Ti, and corners with 4 Pb (Pb–O–Pb 80 to 148°) and 1 Ti. Through its 5 O, Ti1 shares edges with 3 Pb, and corners with 1 Pb and 5 Ti (Ti–O–Ti 130 to 151°). Through its 6 O, Ti2 shares faces with 2 Pb, an edge with 1 Pb, and corners with 3 Pb and 5 Ti (Ti–O–Ti 130 to 151°).", "The crystal lies 85 meV per atom above another structure of this formula, a measured one (COD 2107521) in space group P4mm. That structure has a formation energy of −2.544 eV per atom and 13.2 Å³ per atom, and is listed with 5 atoms in its primitive cell. On its own mesh of k-points, that structure's gap is 2.3 eV in r²SCAN.", "No moments survive from a start with parallel spins.", "The band gap is indirect, from a point near k = (0.01, 0.6, −0.29) to Γ. The least direct gap lies at Γ. Here k is in the reciprocal axes of the conventional cell."]}, "run_times": {"relaxation_and_ground_state": ["The learned potential PET-MAD, first guess at the structure, which DFT may not use (20 atoms): 15 s on 4 vCPUs (AMD EPYC).", "r²SCAN single point, 3 runs (20 atoms): from 8 s (3×3×3 k-mesh) to 19 s (36 k-points, spin-polarised) on 4 vCPUs (AMD EPYC), summing to 45 s.", "r²SCAN single point (20 atoms, 5×5×5 k-mesh): 11 s on 16 vCPUs (AMD EPYC).", "r²SCAN relaxation, 2 runs (20 atoms): 11 s (3×3×3 k-mesh, 8 steps) and 19 s (36 k-points, 6 steps) on 16 vCPUs.", "r²SCAN single point with band energies, 3 runs (20 atoms, 36 k-points): from 8 s (bands at 30 k-points) to 24 s (bands at 42 k-points) on 16 vCPUs, summing to 43 s.", "r²SCAN+SOC single point with band energies, 2 runs (20 atoms, 3×3×3 k-mesh): 18 s (bands at 10 k-points) and 25 s (with a search for the band edges over many further k-points) on 16 vCPUs.", "Together these used 38 vCPU-minutes."]}}